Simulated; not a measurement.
{"formula": "C4H8CuN2O6", "space_group": "P2_1/c", "property": "electric field gradients and quadrupole couplings", "method": {"name": "r²SCAN+U+rVV10 (U = 3 eV on Cu)", "program": "dft", "known_error": "In our tests on 74 crystals, none a known magnet or with a U, 83 quadrupole couplings lay typically 10% from the measured ones, but small ones can be far off, and in four salts with nearly degenerate d orbitals Fe's Mössbauer splittings were mostly 1.6 to 3 times too large."}, "notes": ["The gradients are for atoms at rest. Vzz is the tensor's principal value of largest size. A coupling is the size of eQVzz/h, for the isotope's tabulated quadrupole moment Q (Stone, IAEA, INDC(NDS)-0833, 2021). A site's number counts its element's sites in the structure's order.", "The gradients are those of the magnetic state, whose order, uneven filling of the orbitals or slight distortion can give a site a gradient or an asymmetry that the structure's symmetry forbids. Where it makes a site's atoms differ, the largest is given. An NQR line leaves out the hyperfine field of that order, which would split it.", "Our tests had no ²H, and no ¹⁴N in a molecule. Where water or a CH₃, NH₃ or NH₄ group turns, a measured coupling is an average, and can be far smaller.", "The remaining notes are on the crystal's structure and ground state.", "In our tests on ten oxides and oxychlorides of divalent Cu, the gap in r²SCAN with a U missed measured ones by 0.4 eV on average, and was from 1.0 too narrow to 0.4 too wide.", "r²SCAN+U+rVV10 can choose the wrong magnetic order, or give one to a crystal that really has none."], "caution": "Some of these results are doubtful; see the notes after them.", "values": {"sites": {"N": {"Vzz_1e21_V_per_m2": -5.16, "asymmetry": 0.34, "isotope": "14N", "quadrupole_coupling_size_MHz": 2.55, "highest_NQR_line_MHz": 2.13}, "H1": {"Vzz_1e21_V_per_m2": 2.53, "asymmetry": 0.05, "isotope": "2H", "quadrupole_coupling_size_MHz": 0.175, "highest_NQR_line_MHz": 0.133}, "H2": {"Vzz_1e21_V_per_m2": 3.09, "asymmetry": 0.18, "isotope": "2H", "quadrupole_coupling_size_MHz": 0.213, "highest_NQR_line_MHz": 0.17}, "H3": {"Vzz_1e21_V_per_m2": 3.05, "asymmetry": 0.16, "isotope": "2H", "quadrupole_coupling_size_MHz": 0.211, "highest_NQR_line_MHz": 0.166}, "H4": {"Vzz_1e21_V_per_m2": 2.54, "asymmetry": 0.07, "isotope": "2H", "quadrupole_coupling_size_MHz": 0.176, "highest_NQR_line_MHz": 0.135}, "Cu": {"Vzz_1e21_V_per_m2": -20.2, "asymmetry": 0.2, "Vzz_axis": "at 87° to its shortest bond (to O)", "isotope": "63Cu", "quadrupole_coupling_size_MHz": 108, "highest_NQR_line_MHz": 54.2}, "C1": {"Vzz_1e21_V_per_m2": 4.35, "asymmetry": 0.56}, "C2": {"Vzz_1e21_V_per_m2": 4.01, "asymmetry": 0.41}, "O1": {"Vzz_1e21_V_per_m2": -9.61, "asymmetry": 0.92, "isotope": "17O", "quadrupole_coupling_size_MHz": 5.95, "highest_NQR_line_MHz": 1.59}, "O2": {"Vzz_1e21_V_per_m2": -9.88, "asymmetry": 0.85, "isotope": "17O", "quadrupole_coupling_size_MHz": 6.11, "highest_NQR_line_MHz": 1.66}, "O3": {"Vzz_1e21_V_per_m2": -13.2, "asymmetry": 0.52, "isotope": "17O", "quadrupole_coupling_size_MHz": 8.17, "highest_NQR_line_MHz": 2.34}}}, "structure": {"cell": {"a": 7.597, "b": 7.835, "c": 7.905, "beta": 113.49}, "sites": [["N", "4e", 0.3689, 0.0916, 0.758], ["H", "4e", 0.0933, 0.7242, 0.8212], ["H", "4e", 0.2635, 0.1362, 0.6397], ["H", "4e", 0.336, 0.0389, 0.8601], ["H", "4e", 0.4226, 0.6766, 0.8241], ["Cu", "2a", 0, 0, 0], ["C", "4e", 0.0135, 0.204, 0.2927], ["C", "4e", 0.4486, 0.6181, 0.7094], ["O", "4e", 0.0739, 0.2334, 0.9528], ["O", "4e", 0.0726, 0.0637, 0.2588], ["O", "4e", 0.313, 0.5812, 0.5621]], "relaxed_in": "r²SCAN+U+rVV10 (U = 3 eV on Cu)", "starting_structure": "a measured one from the Crystallography Open Database"}, "ground_state": {"method": "r²SCAN+U+rVV10", "program": "dft", "energy_above_hull_meV_per_atom": 151, "magnetic_order": "antiferromagnetic"}, "notes_on_the_results": {"notes": ["By Löwdin's projections, Cu's d orbitals hold 9.24 electrons, and dxy + dx²−y² − (dxz + dyz)/2 − dz² is −0.69, with z along the axis of Vzz. These counts move charge from anions to cations, so they compare only between sites with like neighbours, and to about 0.03 electron. A positive imbalance makes Vzz more positive, but uneven p orbitals, which aren't counted, often outweigh it.", "Where the asymmetry is near 1, Vzz's sign and axis say little.", "The remaining notes are on the crystal's structure and ground state.", "The lowest calculated mixture of competing phases rests on the fitted energy of Cu, with which that metal's compounds are usually off by 0.1 eV for each of its atoms, and seldom by over 0.3. Alloys and other metal-rich compounds of Cu are left out in r²SCAN+U+rVV10, and one of them might lower the mixture.", "The electrons with a U may settle in several states, and this is the lowest that a search found in this cell."]}, "run_times": {"this_property": ["r²SCAN+U+rVV10 single point with electric field gradients (42 atoms, 90 k-points, spin-polarised): 69 s on 16 vCPUs (AMD EPYC).", "r²SCAN+U+rVV10 single point (42 atoms, 90 k-points, spin-polarised): 90 s on 16 vCPUs (AMD EPYC).", "Together these used 42 vCPU-minutes."]}}